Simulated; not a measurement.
{"formula": "RaFeO3", "space_group": "R3m", "property": "orbital make-up of the electronic states", "method": {"name": "r²SCAN+U (U = 2.5 eV on Fe), with Löwdin's projections of the states", "program": "our DFT code", "known_error": "In our tests on eleven compounds of Cr to Ni, VASP's U, which acts on other orbitals than our DFT code's, gave the d states 1 to 9 points more of the valence edge, in one made the lowest empty state another band's, and moved the d states' centre up by up to 0.4 eV and the anion's p down by up to 0.6 in the five where those were compared, while another choice of orbitals often changes a share by 10 to 60% of itself."}, "notes": ["Our DFT code projects the states on free atoms' orbitals, made orthogonal by Löwdin's method, and our own script averages over energy, so counts and shares are approximate.", "A shell's centre is the mean energy of the middle 80% of its filled states, over all its element's atoms, and its marks are the means around their 10% and 90% points. Its count includes its share of the bonds, so a formally empty shell has one too.", "What a shell has below the lowest energy that is counted, as in the 2s bands of N, O and F, is left out, so its count can be short.", "Energies are from the valence-band top, and states are counted down to −12 eV. A shell may have gaps between its marks, so its centre is a mean and needn't be a level. Weight in a distant band can pull a mark far out, and the centre too.", "The U lowers the filled states of the shell that it acts on and raises the empty ones, so these figures depend on its size.", "The shares of the highest filled and the lowest empty state are means over any states that are degenerate with them. Those within 0.3 eV can differ, since a flatter band nearby can outweigh that state.", "The rest of the states lies in shells that aren't named, such as most elements' outer s, or in no orbital, as between the atoms. Most metals' empty p shells aren't projected on, so their neighbours' counts and shares take in part of that weight.", "The empty d shell of Ra is projected on for the shares, and not for the counts.", "The d shell of Ra is wide enough to take in part of the neighbours' states, so its weight in the filled states can be too high.", "The values leave out spin–orbit coupling.", "The remaining notes are on the crystal's structure and ground state.", "Nearly all the compounds of Ra from which the hull is built are copies of like elements' compounds, so a missing competing phase is likelier than usual.", "In our tests on oxides, the gap in r²SCAN with a U missed measured ones by 0.5 eV on average, and was about as often too wide as too narrow.", "r²SCAN+U can choose the wrong magnetic order, or give one to a crystal that really has none."], "caution": "The crystal's structure or ground state is in some doubt; see the notes after the results.", "structure": {"cell": {"a": 5.825, "c": 28.296}, "sites": [["Ra", "3a", 0, 0, 0], ["Ra", "3a", 0, 0, 0.1613], ["Ra", "3a", 0, 0, 0.4157], ["Ra", "3a", 0, 0, 0.5744], ["Fe", "3a", 0, 0, 0.2923], ["Fe", "3a", 0, 0, 0.693], ["Fe", "3a", 0, 0, 0.7866], ["Fe", "3a", 0, 0, 0.8787], ["O", "9b", 0.1642, 0.8358, 0.3274], ["O", "9b", 0.1917, 0.8083, 0.4978], ["O", "9b", 0.1456, 0.8544, 0.749], ["O", "9b", 0.156, 0.844, 0.9118]], "relaxed_in": "r²SCAN+U (U = 2.5 eV on Fe)", "starting_structure": "a guess, made by putting other elements into another crystal's structure, with its cell estimated from like compounds, by learned potentials and a fit to DFT's volumes"}, "values": {"filled_shells": {"Fe 3d": {"electrons_per_atom": 5.7, "centre_eV": -5.1, "lower_mark_eV": -6.4, "upper_mark_eV": -1.5}, "O 2p": {"electrons_per_atom": 5.1, "centre_eV": -1.96, "lower_mark_eV": -5.0, "upper_mark_eV": -0.3}}, "shares_within_0.3_eV_of_the_valence_band_top_percent": {"O 2p": 87, "Fe 3d": 8, "Ra 6d": 1, "the rest": 3}, "shares_within_0.3_eV_of_the_conduction_band_bottom_percent": {"O 2p": 56, "Fe 3d": 34, "Ra 6d": 3, "the rest": 7}, "shares_of_the_highest_filled_state_percent": {"O 2p": 80, "Fe 3d": 16, "Ra 6d": 1, "the rest": 3}, "shares_of_the_lowest_empty_state_percent": {"O 2p": 56, "Fe 3d": 34, "Ra 6d": 3, "the rest": 7}}, "ground_state": {"method": "r²SCAN+U", "program": "our DFT code", "energy_above_hull_meV_per_atom": 0, "magnetic_order": "antiferromagnetic"}, "notes_on_the_results": {"notes": ["The remaining notes are on the crystal's structure and ground state.", "The crystal's relaxation moved far from the starting structure."]}, "run_times": {"this_property": ["Our DFT code, r²SCAN+U single point with density of states, 2 runs (40 atoms, 5×5×5 k-mesh, 11×11×11 k-mesh for the density of states, spin-polarised): 12 min each on 16 vCPUs (Intel Xeon).", "Of these, the runs added for the analysis of the shells (methods run: r²SCAN+U) used 3.2 vCPU-hours.", "Of these, the runs added for the analysis of the band edges (methods run: r²SCAN+U) used 3.1 vCPU-hours.", "A calculation may also rest on runs that weren't added for it."]}}